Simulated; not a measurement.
{"formula": "YAgS2", "space_group": "P-42_1m", "property": "band gap", "method": {"name": "HSE06, without phonons or spin–orbit coupling, but for the values that name the coupling", "program": "dft", "known_error": "In our tests on 80 compounds of Cu or Ag, HSE06 missed the measured gap by 0.35 eV on average, and was usually too narrow."}, "values": {"band_gap_eV": 2.23, "gap_type": "direct", "valence_top_at": "Γ", "conduction_bottom_at": "Γ", "least_direct_gap_eV": 2.23, "band_gap_with_spin_orbit_eV": 2.22}, "structure": {"cell": {"a": 6.545, "c": 4.093}, "sites": [["Ag", "2a", 0, 0, 0], ["Y", "2c", 0, 0.5, 0.2335], ["S", "4e", 0.2004, 0.7004, 0.7352]], "relaxed_in": "r²SCAN", "starting_structure": "a calculated one from the Open Quantum Materials Database"}, "ground_state": {"method": "r²SCAN", "program": "dft", "energy_above_hull_meV_per_atom": 0, "band_gap_eV": 1.63, "magnetic_order": "none"}, "notes_on_the_results": {"notes": ["The gap with spin–orbit coupling is HSE06's, less the 0.01 eV that the coupling takes from the gap in r²SCAN on this structure."]}, "run_times": {"this_property": ["HSE06 single point with band energies (8 atoms, 54 k-points, bands at 4 k-points): 20 s on 16 vCPUs (AMD EPYC).", "r²SCAN+SOC single point with band energies (8 atoms, 48 k-points, with a search for the band edges over many further k-points): 17 s on 16 vCPUs (AMD EPYC).", "Together these used 9.9 vCPU-minutes.", "Of these, the runs added for a study of the band edges with spin–orbit coupling (methods run: r²SCAN+SOC) used 4.5 vCPU-minutes.", "A calculation may also rest on runs that weren't added for it."]}}